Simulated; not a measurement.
{"formula": "Ba3PBr2", "space_group": "Fddd", "property": "orbital make-up of the electronic states", "method": {"name": "r²SCAN+rVV10, with Löwdin's projections of the states", "program": "our DFT code", "known_error": "In our tests on 61 crystals, our DFT code and VASP agreed within 0.05 eV on a centre and 1 point on a share nine times in ten, but another choice of orbitals often changes a share by 10 to 60% of itself, and typically moves a centre by 0.1 eV, or by 0.3 for an early metal's d and 0.7 for a metal's p."}, "notes": ["Our DFT code projects the states on free atoms' orbitals, made orthogonal by Löwdin's method, and our own script averages over energy, so counts and shares are approximate.", "A shell's centre is the mean energy of the middle 80% of its filled states, over all its element's atoms, and its marks are the means around their 10% and 90% points. Its count includes its share of the bonds, so a formally empty shell has one too.", "Energies are from the Fermi level, and states are counted down to −17 eV. A shell may have gaps between its marks, so its centre is a mean and needn't be a level. Weight in a distant band can pull a mark far out, and the centre too.", "Densities of states are of both spins, and are converged to about 5%, except beside narrow peaks and in dips. Those at the Fermi level are averaged over about 0.1 eV, so beside a steep edge they take in its tail.", "The rest of the states lies in shells that aren't named, such as most elements' outer s, or in no orbital, as between the atoms. Most metals' empty p shells aren't projected on, so their neighbours' counts and shares take in part of that weight.", "The empty d shell of Ba is projected on for the shares, and not for the counts.", "The d shell of Ba is wide enough to take in part of the neighbours' states, so its weight at the Fermi level can be too high.", "These states are calculated without spin–orbit coupling, which would split Ba 5p and Br 4p."], "structure": {"origin_choice": 2, "cell": {"a": 9.35, "b": 13.181, "c": 27.864}, "sites": [["Ba", "16e", 0.3508, 0.125, 0.125], ["Ba", "32h", 0.1147, 0.3637, 0.2127], ["P", "16g", 0.125, 0.125, 0.0414], ["Br", "16g", 0.125, 0.125, 0.3765], ["Br", "16g", 0.125, 0.125, 0.5442]], "relaxed_in": "r²SCAN+rVV10", "starting_structure": "a calculated one from the Alexandria database"}, "values": {"filled_shells": {"Ba 5p": {"electrons_per_atom": 5.9, "centre_eV": -14.75, "lower_mark_eV": -15.0, "upper_mark_eV": -14.5}, "P 3p": {"electrons_per_atom": 5.0, "centre_eV": -2.3, "lower_mark_eV": -3.0, "upper_mark_eV": -2.1}, "Br 4p": {"electrons_per_atom": 5.8, "centre_eV": -6.2, "lower_mark_eV": -6.6, "upper_mark_eV": -5.9}}, "states_at_the_fermi_level_per_eV_per_atom": 0.37, "mean_states_per_eV_per_atom_in_ranges_from_the_fermi_level": {"−1.5 to 0 eV": 0.11, "−0.3 to 0 eV": 0.31, "0 to 0.3 eV": 0.45, "0 to 1.5 eV": 0.68}, "shares_at_the_fermi_level_percent": {"Ba 5d": 89, "Br 4p": 2, "P 3p": 2, "the rest": 6}, "states_at_the_fermi_level_per_eV_per_atom_of_its_element": {"Ba 5d": 0.66, "P 3p": 0.043, "Br 4p": 0.025}}, "ground_state": {"method": "r²SCAN+rVV10", "program": "our DFT code", "energy_above_hull_meV_per_atom": 0, "magnetic_order": "none"}, "notes_on_the_results": {"notes": ["Within 1.5 eV of the Fermi level the density of states, per eV and atom and averaged over about 0.1 eV, is highest (0.98) at +1.40 eV. Unaveraged, it is under 0.002, as in a gap or a very light band, from about −1.99 to −0.79 eV."]}, "run_times": {"this_property": ["Our DFT code, r²SCAN+rVV10 single point with density of states, 2 runs (24 atoms, 5×5×5 k-mesh, 9×9×9 k-mesh for the density of states): 84 s to 2.0 min each on 16 vCPUs (AMD EPYC).", "Of these, the runs added for the analysis of the shells (methods run: r²SCAN+rVV10) used 32 vCPU-minutes.", "Of these, the runs added for the analysis of the Fermi level (methods run: r²SCAN+rVV10) used 22 vCPU-minutes.", "A calculation may also rest on runs that weren't added for it."]}}